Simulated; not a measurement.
{"formula": "Fe2TiIn", "space_group": "P4/mmm", "property": "orbital make-up of the electronic states", "method": {"name": "r²SCAN, with Löwdin's projections of the states", "program": "our DFT code", "known_error": "In our tests on 61 crystals, our DFT code and VASP agreed within 0.05 eV on a centre and 1 point on a share nine times in ten, but another choice of orbitals often changes a share by 10 to 60% of itself, and typically moves a centre by 0.1 eV, or by 0.3 for an early metal's d and 0.7 for a metal's p."}, "notes": ["Our DFT code projects the states on free atoms' orbitals, made orthogonal by Löwdin's method, and our own script averages over energy, so counts and shares are approximate.", "A shell's centre is the mean energy of the middle 80% of its filled states, over all its element's atoms, and its marks are the means around their 10% and 90% points. Its count includes its share of the bonds, so a formally empty shell has one too.", "Energies are from the Fermi level, and states are counted down to −12 eV, or −17 for Ti 3d, In 5s and In 5p. A shell may have gaps between its marks, so its centre is a mean and needn't be a level. Weight in a distant band can pull a mark far out, and the centre too.", "Densities of states are of both spins, and are converged to about 5%, except beside narrow peaks and in dips. Those at the Fermi level are averaged over about 0.1 eV, so beside a steep edge they take in its tail.", "The rest of the states lies in shells that aren't named, such as most elements' outer s, or in no orbital, as between the atoms. Most metals' empty p shells aren't projected on, so their neighbours' counts and shares take in part of that weight.", "These states are calculated without spin–orbit coupling, which would split In 5p.", "The remaining notes are on the crystal's structure and ground state.", "r²SCAN puts the magnetic metals Cr, Fe and Co too low in energy beside many of their compounds, so one that has been made can seem unstable, most of all where that element is among its competing phases.", "r²SCAN can give a metal moments that are too large, or that the real one lacks, and can choose the wrong order."], "caution": "The crystal's structure or ground state is in some doubt; see the notes after the results.", "values": {"filled_shells": {"Fe 3d": {"electrons_per_atom": 6.7, "centre_eV": -2.68, "lower_mark_eV": -4.0, "upper_mark_eV": -0.8}, "Ti 3d": {"electrons_per_atom": 2.9, "centre_eV": -1.89, "lower_mark_eV": -4.2, "upper_mark_eV": -0.5}, "In 5s": {"electrons_per_atom": 1.2, "centre_eV": -6.66, "lower_mark_eV": -8.7, "upper_mark_eV": -2.5}, "In 5p": {"electrons_per_atom": 2.8, "centre_eV": -3.28, "lower_mark_eV": -6.2, "upper_mark_eV": -0.9}}, "states_at_the_fermi_level_per_eV_per_atom": 0.83, "mean_states_per_eV_per_atom_in_ranges_from_the_fermi_level": {"−1.5 to 0 eV": 0.9, "−0.3 to 0 eV": 0.89, "0 to 0.3 eV": 0.67, "0 to 1.5 eV": 0.88}, "shares_at_the_fermi_level_percent": {"Fe 3d": 60, "Ti 3d": 20, "In 5p": 7, "In 5s": 2, "the rest": 11}, "states_at_the_fermi_level_per_eV_per_atom_of_its_element": {"Fe 3d": 0.99, "Ti 3d": 0.67, "In 5s": 0.063, "In 5p": 0.24}}, "structure": {"cell": {"a": 4.197, "c": 3.458}, "sites": [["Fe", "2e", 0, 0.5, 0.5], ["Ti", "1a", 0, 0, 0], ["In", "1c", 0.5, 0.5, 0]], "relaxed_in": "r²SCAN", "starting_structure": "a guess, made by putting other elements into a known structure and scaling its cell"}, "ground_state": {"method": "r²SCAN", "program": "our DFT code", "energy_above_hull_meV_per_atom": 203, "magnetic_order": "ferrimagnetic"}, "notes_on_the_results": {"notes": ["Within 1.5 eV of the Fermi level the density of states, per eV and atom and averaged over about 0.1 eV, is highest (1.35) at the upper end of that range. Within 1.5 eV of the Fermi level it is lowest (0.45) at −0.45 eV.", "The remaining notes are on the crystal's structure and ground state.", "Another structure of this formula, one from the Materials Project in space group Fm-3m, lies 27 meV per atom below the crystal."]}, "run_times": {"this_property": ["Our DFT code, r²SCAN single point with density of states (4 atoms, 810 k-points, 4,864-point k-mesh for the density of states, spin-polarised): 54 s on 4 vCPUs (AMD EPYC)."]}}